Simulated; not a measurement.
{"formula": "Zn3MoN4", "space_group": "Pmn2_1", "property": "barrier to an ion's migration", "of": {"ion": "Zn", "charge": 2, "mechanism": "vacancy", "path": "the easiest that leads in all three directions"}, "method": {"name": "r²SCAN in a supercell, on paths from nudged elastic bands in the learned potential PET-MAD", "program": "The DFT code, with UPET 0.3.1 and ASE 3.30 for the paths", "known_error": "For doubly charged ions in crystals without moments we have compared only four barriers with measurements, which plain r²SCAN missed by 0.1 to 0.3 eV, three of them too low."}, "notes": ["The barrier is the least energy, above the lowest form of one isolated vacancy, at which the hops that were found join into one network in three directions. The energy to make the vacancy, its binding to other defects, and zero-point motion are left out.", "The supercell has 64 atoms and repeats every 10.1 Å, with the crystal's lattice held. The vacancy is made by removing Zn²⁺, against a uniform background charge, so no polaron goes with it.", "The potential's own figures and the size corrections come from structures that the learned potential PET-MAD relaxed and DFT didn't. The potential was trained on r²SCAN, and has no notion of charge.", "Each energy has its own size correction, for the strain between the defect and its periodic copies, which the potential finds in a cell of 256 atoms. By a sum over point charges, the charge's interaction with its copies makes the barrier too high by about 0.8 eV divided by the static permittivity, which wasn't calculated.", "An element's sites are numbered in the order in which the structure lists them.", "The search follows a limited number of forms and hops, and can miss a lower path.", "Fixed settings of the search for hops, unless a run says otherwise: BFGS relaxes the defect's forms to 0.015 eV/Å or for 150 steps, whichever comes first. Each hop is first relaxed halfway along, in up to 5 of the roomiest ways past the atoms in between. Only hops that may bear on a barrier, and a few more, get a band, by one of those ways. Another way gets one only if its middle lies below that band's top, so a lower way can be missed. A band starts with 5 to 9 images between its ends, and has springs of 1 eV/Å² and the improved tangent. FIRE moves it to 0.3 eV/Å or for 25 steps, and then, with its top image climbing and looser limits for the others, to 0.04 eV/Å or for 80 steps. A band that passes a resting place is split there. A top image that hasn't settled is then moved on its own, by BFGS. A hop is given up if its ends relax to other places, if over 0.12 eV/Å is left on its top image, or if an atom jumps over 2.2 Å between images. In a larger cell BFGS relaxes each form and saddle to 0.01 eV/Å or for 110 steps, with a saddle kept from moving along its unstable mode, or along its band if none is found. It counts as lost there if its fastest atom's distance to one of its 4 nearest neighbours changes by over 0.3 Å. Any band still running 120 minutes into the search is stopped, and so is any relaxation at 180 minutes.", "Fixed settings of the denser bands in PET-MAD: up to 12 hops that still have no saddle, and may decide the easiest path or the barrier that was asked for, get such bands from two starts, and keep the lower. Those have 7 to 35 images between their ends, whatever number the run has set, and springs of 5 eV/Å². FIRE moves them whole for up to 250 steps, and only then do their top images climb, by BFGS. They are given up 220 minutes into the search, and in this potential the search's other two limits on time are 180 minutes longer than usual.", "Fixed settings of DFT's correction of a hop: it takes up to 10 quasi-Newton steps, which start from the potential's force constants and move no atom over 0.2 Å. They end once the next is predicted to change the energy by under 0.02 eV, or 0.06 after the last that is allowed, and that change is added. A saddle whose first forces reach 0.15 eV/Å (rms) is also tested by a step off it, if any step is left.", "The remaining notes are on the crystal's structure and ground state.", "The gap in r²SCAN is typically 20 to 30% too narrow, by our tests."], "values": {"barrier_in_all_three_directions_eV": 1.32, "hops_calculated_in_DFT": [{"between": "Zn1 and Zn2", "length_Å": 3.24, "saddle_above_the_lowest_form_eV": 1.14}, {"between": "Zn2 and Zn2", "length_Å": 3.25, "saddle_above_the_lowest_form_eV": 1.29}, {"between": "Zn1 and Zn2", "length_Å": 3.25, "direction": "along ⟨120⟩", "saddle_above_the_lowest_form_eV": 1.32}], "energy_above_the_lowest_form_eV": {"Zn1": 0.0, "Zn2": 0.12}, "neighbours_of_the_moving_ion": {"at_the_limiting_saddle": "1 N at 1.89 Å, 4 more N at 2.30 to 2.38 Å and 2 Mo at 2.63 to 2.75 Å", "nearest_other_atom_there": "N at 2.99 Å", "nearest_N_there_had_they_not_moved": "1.69 Å", "nearest_N_when_it_is_on_its_lattice_site": "4 at 2.03 Å"}, "size_correction_in_the_barrier_eV": -0.09, "by_the_learned_potential_alone": {"barrier_in_all_three_directions_eV": 1.28, "energies_along_the_limiting_hop_without_size_correction_eV": [0.0, 0.42, 0.98, 1.36, 0.99, 0.45, 0.08], "limiting_hop_bows_by_Å": 0.4}}, "structure": {"cell": {"a": 6.499, "b": 5.622, "c": 5.297}, "sites": [["Zn", "2a", 0, 0.1669, 0], ["Zn", "4b", 0.2486, 0.3323, 0.4989], ["Mo", "2a", 0, 0.8299, 0.5001], ["N", "2a", 0, 0.1429, 0.6163], ["N", "2a", 0, 0.8289, 0.1505], ["N", "4b", 0.2368, 0.6735, 0.6158]], "relaxed_in": "r²SCAN", "starting_structure": "a calculated one from the Materials Project"}, "ground_state": {"method": "r²SCAN", "program": "dft", "energy_above_hull_meV_per_atom": 0, "magnetic_order": "none"}, "notes_on_the_results": {"notes": ["As the potential relaxes it, without DFT, the vacancy is lowest at Zn1. It is 0.09 eV higher at Zn2.", "On the potential's vacancy and saddle, r²SCAN found forces of 0.11 eV/Å (rms). Relaxing them in r²SCAN moved atoms by up to 0.05 Å. That took 1 step for the vacancy and 1 step for the saddle.", "Of 11 candidate hops, the potential has a finished band for 7. With no correction for the cell's size, it has the limiting hop's top at 1.36 eV. The lowest hops that this calculation left to the potential are one from Zn1 to Zn2, of 3.23 Å, with its top at 1.15 eV; one from Zn1 to Zn2, of 3.26 Å along ⟨120⟩, at 1.33 eV; one from Zn2 to Zn2, of 3.27 Å along a, at 1.35 eV. Those with no finished band include one from Zn2 to Zn2, of 4.60 Å, whose roughly relaxed middle lies at 3.09 eV.", "The easiest path, which crosses the crystal along c, takes 1.22 eV, by a calculation that rests partly on structures which only the potential relaxed.", "In the supercell the potential has 1.15 eV for the saddle that limits its own easiest path, and on the same structures, with no atom moved, a second potential, PET-OMat, has 1.12 eV."]}, "run_times": {"this_property": ["The learned potential PET-MAD, relaxations and nudged elastic bands for a vacancy's hops, then single points of the smaller cell in PET-OMat (63 atoms, at least 7 paths, minima and saddles relaxed again with 255 atoms): 3.9 min on 16 vCPUs (AMD EPYC).", "The learned potential PET-MAD, finite-difference Hessian to precondition DFT's steps, 5 runs (63 atoms): 40 to 65 s each on 4 vCPUs (AMD EPYC), summing to 4.6 min.", "r²SCAN single point, 10 runs (63 atoms, 1 k-point, charged cell): 14 to 17 s each on 4 vCPUs (AMD EPYC), summing to 2.6 min.", "Together these used 92 vCPU-minutes."]}}